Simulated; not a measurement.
{"formula": "SrYCuTe3", "space_group": "Pnma", "property": "Bader charges", "method": {"name": "r²SCAN+rVV10, with Bader's analysis of the density", "program": "our DFT code", "known_error": "In our tests on over 100 crystals, our DFT code's and VASP's mean charges of an element differed by 0.01 e in the median, and by about 0.3 e at most, in perchlorates, where our DFT code's match a calculation with all the electrons."}, "notes": ["Sites are numbered by element in the order of the structure's list, and are given only where an element's atoms differ by 0.05 e or more.", "A Bader charge is not an oxidation state: in a salt it's usually smaller, and in an alloy it also counts how the atoms share the space.", "Our own script averages the atoms' charges, and gives any maximum of the density on a bond between two like atoms of a non-metal or metalloid to those atoms.", "The values leave out spin–orbit coupling.", "The remaining notes are on the crystal's structure and ground state.", "r²SCAN+rVV10 puts Cu's and Ag's filled d levels too high, so such a compound's gap is typically 0.6 to 1.1 eV too narrow, and can close.", "With spin–orbit coupling a gap in r²SCAN+rVV10 is usually too narrow, so it needn't be nearer the real one than the gap without."], "caution": "The crystal's structure or ground state is in some doubt; see the notes after the results.", "values": {"mean_charges_e": {"Sr": 1.49, "Y": 1.85, "Cu": 0.14, "Te": -1.16}, "charges_of_unlike_sites_e": {"Te1": -1.14, "Te2": -1.12, "Te3": -1.21}, "mean_basin_volumes_Å3": {"Sr": 20.4, "Y": 16.0, "Cu": 16.2, "Te": 41.3}}, "structure": {"cell": {"a": 11.339, "b": 4.322, "c": 14.416}, "sites": [["Sr", "4c", 0.229, 0.25, 0.0036], ["Y", "4c", 0.4812, 0.25, 0.2454], ["Cu", "4c", 0.2596, 0.25, 0.721], ["Te", "4c", 0.0825, 0.25, 0.6049], ["Te", "4c", 0.2344, 0.25, 0.3288], ["Te", "4c", 0.4491, 0.25, 0.6132]], "relaxed_in": "r²SCAN+rVV10", "starting_structure": "a calculated one from the Open Quantum Materials Database"}, "ground_state": {"method": "r²SCAN+rVV10", "program": "our DFT code", "energy_above_hull_meV_per_atom": 0, "magnetic_order": "none"}, "notes_on_the_results": {"notes": ["The remaining notes are on the crystal's structure and ground state.", "The ground state's band edges weren't searched for again with spin–orbit coupling, so its gap with that may be too wide."]}, "run_times": {"this_property": ["Our DFT code, r²SCAN+rVV10 single point with Bader charges (24 atoms, 60 k-points): 39 s on 16 vCPUs (AMD EPYC)."]}}